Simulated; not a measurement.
{"formula": "AlP3O9", "space_group": "P2_1/c", "property": "refractive index and optical absorption", "method": {"name": "r²SCAN by independent particles, moved to HSE06's gap, without excitons, local fields, phonons or spin–orbit coupling", "program": "dft", "known_error": "In our tests on 54 crystals with direct gaps over 1.2 eV, it missed the refractive index measured below the gap by 3% on average, while Abbe numbers were about a quarter too high, and absorption near the edge was often only half the measured."}, "notes": ["The onsets share the error of HSE06's gap. In our tests on 19 crystals other than halides to which it gave over 6 eV, HSE06 missed the measured gap, mostly an edge of absorption, by 0.65 eV on average, and was usually too narrow.", "The remaining notes are on the crystal's structure and ground state.", "The gap in r²SCAN is typically 20 to 30% too narrow, by our tests."], "values": {"refractive_index_at_long_wavelengths": 1.5, "electronic_permittivity": 2.24, "refractive_index_at_589_nm": 1.5, "birefringence_at_long_wavelengths": 0.009, "birefringence_at_589_nm": 0.009, "abbe_number": 89, "onset_of_direct_absorption_at_1_per_μm_eV": 8.9, "onset_above_band_gap_eV": 0.97, "onset_of_direct_absorption_at_10_per_μm_eV": 9.72, "direct_absorption_at_589_nm_per_μm": 0, "efficiency_of_an_ideal_solar_cell_0.5_μm_thick_by_direct_absorption_percent": 0.0}, "measured": ["Measured on Al(PO3)3 (amorphous): refractive index 1.531 (at 546.06 nm, melt-quenched glass).", "Measured on AlP3O9 (I-43d): refractive index 1.545 (powder, at 589 nm, grain immersion)."], "structure": {"cell": {"a": 6.108, "b": 15.115, "c": 8.218, "beta": 105.13}, "sites": [["Al", "4e", 0.1149, 0.1381, 0.3768], ["P", "4e", 0.1451, 0.0443, 0.718], ["P", "4e", 0.2013, 0.1627, 0.017], ["P", "4e", 0.4154, 0.6128, 0.2096], ["O", "4e", 0.0548, 0.0151, 0.3395], ["O", "4e", 0.0655, 0.1542, 0.142], ["O", "4e", 0.1497, 0.0764, 0.9024], ["O", "4e", 0.1652, 0.1216, 0.6111], ["O", "4e", 0.1746, 0.2416, 0.9076], ["O", "4e", 0.1945, 0.6581, 0.1447], ["O", "4e", 0.3743, 0.5121, 0.2536], ["O", "4e", 0.4226, 0.1148, 0.3972], ["O", "4e", 0.4656, 0.1523, 0.1084]], "relaxed_in": "r²SCAN", "starting_structure": "a measured one from the Crystallography Open Database"}, "ground_state": {"method": "r²SCAN", "program": "dft", "energy_above_hull_meV_per_atom": 0, "magnetic_order": "none"}, "notes_on_the_results": {"notes": ["Every transition is moved up by 1.12 eV, which makes the least direct gap 7.94 eV, as in HSE06. That is also its band gap, to within 0.02 eV.", "The transition across r²SCAN's least direct gap, at Γ, is weak: its Kane energy 2|p|²/m is 0.07 eV, as a mean over polarisations. The first transition at that point whose mean Kane energy is 1 eV or more lies 1.17 eV higher.", "Direct absorption that is under 1 per μm, but can still matter in a thick piece, begins at the least direct gap of 7.94 eV.", "Some polarisation reaches 1 per μm at 8.61 eV, and at 9.05 eV all of them do, a spread of 0.44 eV. The first polarisation lies at 24° from c and the last nearly perpendicular to the bc plane, 74° apart.", "Up to 15 eV, the mean ε₂, smoothed, has a peak of 3.3 at 11.7 eV."]}, "run_times": {"this_property": ["HSE06 single point with band energies (52 atoms, 10 k-points, bands at 1 k-point): 24 s on 32 vCPUs (AMD EPYC).", "r²SCAN single point with independent-particle optics, 2 runs (52 atoms, 24 k-points): 19 s (1 k-point for the optics, 116 empty bands) and 11 min (178 empty bands) on 16 vCPUs (AMD EPYC).", "Together these used 3.2 vCPU-hours."]}}